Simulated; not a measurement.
{"formula": "Gd3ONTe2", "space_group": "Pnma", "property": "dielectric response", "method": {"name": "r²SCAN finite displacements for the vibrations and the Born charges, by forces and Berry phases, and PBEsol perturbation theory for the electronic permittivity, at 0 K, in its magnetic order", "program": "dft", "known_error": "In our tests on magnetic insulators, nearly all with a U, PBEsol's electronic permittivity on its own structures was typically 17% above the measured one (17 crystals, whose mean errors ran from 5 to 40%), and in CrN, where it stood in as it does here, both permittivities were about 35% above those of one measured film."}, "notes": ["The indices and the reflectance, at normal incidence, hold well below the gap and above the vibrations, and the polarisability is by Clausius and Mossotti's relation. A single permittivity is a mean over directions, and the single index and the reflectance follow from the mean electronic permittivity. The principal indices are listed lowest first, and the birefringence is their spread.", "Tensors have x along a and y in the plane of a and b, and a Born tensor is that of the atom at its site's listed position, with a row for each direction of the field. An element's sites are numbered in the structure's order.", "The listed frequencies are harmonic, at Γ and transverse, with each degenerate set given once. Stability away from Γ wasn't calculated.", "The values leave out spin–orbit coupling.", "The remaining notes are on the crystal's structure and ground state.", "The gap in r²SCAN is typically 20 to 30% too narrow, by our tests.", "r²SCAN can choose the wrong magnetic order, or give one to a crystal that really has none."], "caution": "Some of these results are doubtful; see the notes after them.", "values": {"static_permittivity": 20.9, "electronic_permittivity": 9.12, "ionic_permittivity": 11.7, "refractive_index": 3.02, "principal_refractive_indices": [2.94, 2.945, 3.171], "birefringence": 0.231, "reflectance_below_the_gap": 0.253, "electronic_polarisability_Å3_per_formula_unit": 29.3, "static_permittivity_tensor": [[17.0, 0, 0], [0, 24.6, 0], [0, 0, 21.0]], "electronic_permittivity_tensor": [[8.64, 0, 0], [0, 10.1, 0], [0, 0, 8.67]], "born_charges_e": [{"site": "Gd1", "mean": 4.39, "tensor": [[4.22, 0, -0.85], [0, 4.23, 0], [-0.71, 0, 4.72]]}, {"site": "Gd2", "mean": 4.19, "tensor": [[4.01, 0, 0.17], [0, 4.72, 0], [0.22, 0, 3.85]]}, {"site": "Gd3", "mean": 3.63, "tensor": [[3.39, 0, 0.09], [0, 3.87, 0], [-0.14, 0, 3.62]]}, {"site": "O", "mean": -3.21, "tensor": [[-3.16, 0, 0.42], [0, -3.08, 0], [0.21, 0, -3.4]]}, {"site": "N", "mean": -3.98, "tensor": [[-3.14, 0, 0.27], [0, -4.18, 0], [0.26, 0, -4.61]]}, {"site": "Te1", "mean": -2.51, "tensor": [[-2.63, 0, 0.16], [0, -2.96, 0], [0.09, 0, -1.94]]}, {"site": "Te2", "mean": -2.51, "tensor": [[-2.68, 0, -0.11], [0, -2.6, 0], [0.02, 0, -2.24]]}], "infrared_active_frequencies_cm-1": [40, 49, 63, 66, 68, 76, 77, 86, 88, 92, 96, 104, 110, 114, 121, 124, 137, 147, 152, 155, 176, 186, 324, 352, 360, 402, 404, 420, 466, 486, 567, 577], "permittivity_that_each_adds": [0.09, 0.08, 1.29, 0.12, 0.71, 0.09, 1.53, 0.07, 0.01, 0.0, 0.28, 0.73, 0.99, 0.96, 0.24, 0.03, 0.01, 0.6, 0.0, 0.01, 0.05, 0.0, 1.64, 0.35, 0.07, 0.54, 0.16, 0.59, 0.16, 0.06, 0.24, 0.04], "other_optical_frequencies_cm-1": [29, 42, 47, 51, 54, 55, 61, 71, 78, 78, 79, 80, 85, 87, 87, 87, 87, 96, 101, 105, 110, 113, 113, 116, 118, 118, 121, 124, 125, 143, 157, 167, 169, 172, 176, 326, 341, 342, 365, 369, 405, 423, 426, 446, 446, 488, 498, 563, 600], "highest_polar_longitudinal_frequency_cm-1": 600}, "structure": {"cell": {"a": 13.458, "b": 4.096, "c": 12.21}, "sites": [["Gd", "4c", 0.0223, 0.25, 0.1208], ["Gd", "4c", 0.189, 0.25, 0.8526], ["Gd", "4c", 0.3949, 0.25, 0.1154], ["O", "4c", 0.0404, 0.25, 0.9333], ["N", "4c", 0.3697, 0.25, 0.2894], ["Te", "4c", 0.2722, 0.25, 0.5726], ["Te", "4c", 0.4337, 0.25, 0.848]], "relaxed_in": "r²SCAN", "starting_structure": "a calculated one from the Materials Project"}, "ground_state": {"method": "r²SCAN", "program": "dft", "energy_above_hull_meV_per_atom": 0, "magnetic_order": "antiferromagnetic"}, "notes_on_the_results": {"notes": ["Perturbation theory here doesn't take r²SCAN with spin, so the electronic permittivity is PBEsol's, on the same structure. HSE06 gave no electronic permittivity. One of its runs stopped before its end. So PBEsol stood in for HSE06. In our tests PBEsol+U's value was 8 to 34% above HSE06's in seven magnets, and 81% in one with a narrow gap, so it doesn't compare well with another crystal's in HSE06.", "Of the 11.7 that the ions add to the mean permittivity, 1.64 comes from the vibration at 324 cm⁻¹ (kinetic energy 65% O and 28% N), 1.53 from that at 77 cm⁻¹ (58% Te and 41% Gd) and 1.29 from that at 63 cm⁻¹ (61% Gd and 37% Te). The polar vibrations' mean frequency, weighted by what each adds and taken over inverse squares, is 100 cm⁻¹. That leaves out those under 49 cm⁻¹, which together add only 0.09.", "The lowest optical vibration's kinetic energy is 61% Gd and 36% Te, and the highest one's 94% N.", "With so narrow a gap the electronic permittivity can be far off.", "The structure's symmetry forbids piezoelectricity.", "For comparison, the crystal was relaxed again and calculated wholly in PBEsol. Its volume there is 4.2% smaller. Its gap on the k-mesh is then 0.92 eV. That gives a mean electronic permittivity of 9.45 and a static one of 21.0, with the lowest vibration at 31 cm⁻¹. That relaxation, and any run in PBEsol with phonons or Berry phases, count in this record's times, but not in its values."]}, "run_times": {"this_property": ["r²SCAN finite-difference Γ-point phonons with their ground state (28 atoms, 40 k-points, spin-polarised): 32 min on 16 vCPUs (AMD EPYC).", "r²SCAN single point with Berry-phase polarisation, 29 runs (28 atoms, 81 k-points, spin-polarised): 72 s to 5.7 min each on 16 vCPUs, summing to 1.8 h.", "HSE06 single point (28 atoms, 12 k-points, spin-polarised): 7.0 min on 16 vCPUs (Intel Xeon).", "HSE06 DFPT permittivity and Born charges with their ground state, unfinished (28 atoms, 12 k-points, spin-polarised): 10 h on 32 vCPUs (Intel Xeon).", "PBEsol single point (28 atoms, 20 k-points, spin-polarised): 1.9 min on 4 vCPUs (Intel Xeon).", "PBEsol single point, 3 runs (28 atoms, spin-polarised): from 57 s (84 k-points) to 2.5 min (96 k-points) on 16 vCPUs (Intel Xeon), summing to 4.6 min.", "PBEsol single point with band energies, 4 runs (28 atoms, spin-polarised): from 79 s (81 k-points, bands at 13 k-points) to 4.5 min (81 k-points, bands at 75 k-points) on 16 vCPUs, summing to 9.0 min.", "PBEsol DFPT permittivity and Born charges with their ground state (28 atoms, 40 k-points, 576-point k-mesh for the field's response in a reduced basis, spin-polarised): 13 min on 32 vCPUs (AMD EPYC).", "PBEsol relaxation (28 atoms, 32 k-points, spin-polarised, 6 steps): 75 s on 16 vCPUs (Intel Xeon).", "PBEsol DFPT Γ-point phonons, permittivity and Born charges with their ground state (28 atoms, 40 k-points, 960-point k-mesh for the field's response in a reduced basis, spin-polarised): 2.3 h on 32 vCPUs (Intel Xeon).", "Together these used 442 vCPU-hours."]}}